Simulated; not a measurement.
{"formula": "FePd2", "space_group": "Immm", "property": "magnetocrystalline anisotropy and orbital moments", "method": {"name": "r²SCAN with spin–orbit coupling, in the projected form, by second variation, summed by tetrahedra", "program": "dft", "known_error": "On 20 ferromagnetic metals in our tests, given their measured structures and orders, it had the measured easy direction for 16 and the anisotropy constant within a factor of two for 10, but another order can reverse its sign. r²SCAN has no unique form for spins that can tilt. On 60 random magnets with small cells, in the DFT code but with smearing, older PAW data and coarser k-meshes, the spin–orbit part in its multicollinear form, which we trust less, differed from the projected form's by a median of 21%, and had the other sign for 6. In the projected form, second variation came within 10% of self-consistent runs for 56 of the 58 of those that had both."}, "notes": ["The anisotropy field is 2K/M, the magnetic hardness is √(K/μ₀M²), and the bound on the energy product is for a coercivity as large as that field.", "The anisotropy is for 0 K, and includes the dipolar energy. We haven't tested the orbital moments against measurements.", "The remaining notes are on the crystal's structure and ground state.", "r²SCAN can give a metal moments that are too large, or that the real one lacks, and can choose the wrong order."], "values": {"anisotropy_constant_MJ_per_m3": 1.12, "anisotropy_energy_meV_per_magnetic_atom": 0.3, "easy_axis": "c", "hard_axis": "a", "direction_is_clear_of_the_k_point_error": true, "anisotropy_field_T": 2.7, "magnetic_hardness_parameter": 1.13, "bound_on_the_energy_product_kJ_per_m3": 221, "spin_magnetisation_T": 1.05, "orbital_moments_μB": {"spins along c": {"Fe": 0.066, "Pd": 0.033}, "spins along b": {"Fe": 0.057, "Pd": 0.026}}}, "structure": {"cell": {"a": 2.814, "b": 3.544, "c": 8.553}, "sites": [["Fe", "2a", 0, 0, 0], ["Pd", "4i", 0, 0, 0.3413]], "relaxed_in": "r²SCAN", "starting_structure": "a calculated one from the Alexandria database"}, "ground_state": {"method": "r²SCAN", "program": "dft", "energy_above_hull_meV_per_atom": 0, "magnetic_order": "ferromagnetic"}, "notes_on_the_results": {"notes": ["Spin–orbit coupling is added to the collinear state by second variation. In r²SCAN the spin moments within atomic spheres are Fe 3.43, Pd 0.29 μB.", "The easiest direction is c. Spins along b cost 0.299 meV per magnetic atom more, and along a, the hardest, 0.408. The barrier between the first two is K = 1.12 MJ/m³, to within about 0.06 from the k-points and how they are summed.", "In meV per magnetic atom, the energy along b less that along c is made of +0.325 from spin–orbit coupling in second variation with smearing, −0.003 from removing the smearing and −0.024 from the dipolar fields between the atoms (without a sample's shape). Half the change in each element's spin–orbit energy is Fe +0.261, Pd +0.078. That splits what two elements cause together equally between them, and would add up to the first part if second order were exact.", "Orbital moments are means over a site's atoms, projected on orthogonalised (Löwdin) atomic orbitals, in second variation, and positive where parallel to the atom's spin.", "The dipolar part is summed over the spin density of the run without spin–orbit coupling. It leaves out each atom's field on itself, taking an atom to be all the points that lie nearest to it.", "In its projected form, r²SCAN sees the spin density only along the direction that is being tested, so a tilt of the spins away from that direction has no exchange field.", "The finest k-mesh has 8,192 points. The directions' energies are summed on it by tetrahedra, which have no smearing but converge more slowly with the k-mesh. The density, the spin and orbital moments and the elements' shares have a Gaussian smearing of 0.1 eV. The PAW data and the cutoff, of 561 eV, are the defaults of the DFT code."]}, "run_times": {"this_property": ["r²SCAN single point (3 atoms, 1,024 k-points, spin-polarised): 20 s on 4 vCPUs (Intel Xeon).", "NumPy and SciPy, dipolar sum over the spin density: 2 s on 4 vCPUs (Intel Xeon).", "r²SCAN single point with force-theorem magnetic anisotropy, continued from the converged state (3 atoms, 1,024 k-points, 8,192-point k-mesh for the non-self-consistent bands, spin-polarised): 2.7 min on 4 vCPUs (Intel Xeon).", "Together these used 12 vCPU-minutes."]}}